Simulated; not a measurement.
{"material": "amorphous Zn₄₃Sn₃₇In₂₀ oxide", "nominal_atomic_percent": {"In": 8.1, "O": 59.51, "Sn": 14.98, "Zn": 17.41}, "how_its_cells_were_made": "The learned potential PET-MAD-S 1.6 cooled 6 melts of about 100 atoms (starting temperature 3100 to 3700 K) at 69 to 81 K/ps, with its pressure corrected to DFT's, to 45% of their starting temperature, and then to 300 K in a few ps. VASP, in r²SCAN+rVV10 without spin, then relaxed each glass's atoms and volume at 0 K. Springs kept the hot anions from pairing. So fast a quench leaves more disorder than a real glass has, and the composition may really crystallise or unmix.", "cell": "Number 6 of 6. One cell's values scatter about the glass's.", "atoms_in_the_cell": {"In": 8, "O": 59, "Sn": 15, "Zn": 17}, "structure": {"method": "A learned potential's quench, last relaxed in r²SCAN+rVV10 by our DFT code.", "cubic_cell_side_angstrom": 10.683, "positions_angstrom": {"In": [[2.3, 1.6, 3.34], [7.71, 6.62, 7.13], [4.68, 7.38, 7.51], [2.06, 5.3, 8.39], [8.54, 8.5, 2.11], [3.09, 7.73, 10.55], [7.05, 8.77, 9.57], [10.24, 2.83, 0.69]], "O": [[1.87, 6.48, 1.18], [10.29, 4.87, 0.36], [8.1, 6.07, 5.16], [3.33, 3.57, 7.85], [4.38, 7.88, 4.03], [9.06, 3.33, 2.57], [9.23, 6.52, 2.56], [10.36, 6.97, 6.43], [5.55, 1.48, 7.89], [4.97, 10.59, 1.98], [4.99, 7.02, 0.88], [9.21, 7.23, 10.48], [8.87, 3.08, 9.65], [4.17, 2.36, 2.84], [6.29, 7.97, 6.24], [7.21, 1.67, 3.94], [2.57, 6.03, 6.42], [0.33, 5.12, 4.18], [3.9, 6.24, 9.22], [5.56, 10.61, 5.14], [1.19, 3.14, 2.25], [9.33, 8.81, 4.14], [10.29, 1.38, 7.3], [8.55, 8.4, 8.02], [9.18, 3.44, 5.56], [0.8, 1.56, 10.23], [5.76, 3.08, 5.6], [6.98, 9.03, 0.9], [2.2, 9.62, 10.24], [10.56, 8.86, 1.6], [7.82, 0.12, 9.06], [2.15, 4.07, 10.24], [8.98, 5.21, 8.06], [7.68, 2.56, 7.44], [6.37, 5.06, 3.58], [1.22, 7.89, 4.28], [9.49, 0.88, 1.21], [6.69, 1.89, 0.65], [4.98, 9.01, 9.01], [0.53, 9.7, 6.71], [2.42, 0.85, 7.75], [10.47, 9.76, 9.3], [8.14, 10.6, 6.13], [3.18, 8.74, 6.84], [5.96, 3.79, 9.3], [4.41, 4.27, 1.03], [0.08, 1.07, 4.25], [5.66, 5.54, 6.86], [3.73, 1.36, 10.2], [6.82, 6.59, 9.22], [3.08, 5.18, 3.32], [6.85, 8.26, 3.38], [7.23, 4.98, 0.69], [1.4, 7.34, 8.6], [0.79, 3.64, 8.04], [3.27, 8.65, 1.76], [1.6, 0.18, 2.02], [2.56, 0.11, 4.81], [1.63, 2.86, 5.11]], "Sn": [[7.13, 1.99, 9.4], [5.5, 5.48, 10.43], [2.41, 4.58, 1.46], [9.89, 6.81, 4.48], [5.22, 3.67, 7.43], [6.75, 1.33, 5.99], [9.3, 10.3, 7.71], [9.57, 3.3, 7.58], [0.34, 10.46, 0.45], [2.24, 2.37, 9.12], [5.29, 8.6, 2.16], [8.63, 5.33, 10.02], [10.45, 3.17, 4.04], [1.47, 7.77, 6.35], [1.19, 0.94, 6.05]], "Zn": [[3.28, 10.55, 1.0], [4.4, 0.14, 8.69], [10.24, 7.75, 8.95], [7.4, 4.14, 4.99], [7.36, 9.21, 5.04], [4.83, 2.28, 0.87], [10.63, 6.71, 1.13], [2.11, 4.81, 5.02], [5.47, 0.98, 3.45], [4.8, 4.18, 3.15], [7.97, 1.59, 2.18], [3.99, 9.48, 5.16], [0.39, 9.72, 3.49], [1.72, 9.77, 8.41], [6.03, 6.78, 4.57], [2.7, 7.28, 3.12], [7.98, 5.01, 2.45]]}}, "density": {"method": "The volume that VASP's r²SCAN+rVV10 gave after the learned potential's quench.", "known_error": "It was 4% from the measured density (root mean square) in 45 oxide glasses and dense films.", "g_per_cm3": 6.47}, "thermal_conductivity": {"method": "Calculated by the harmonic theory of Allen and Feldman, in r²SCAN+rVV10 without spin, by our plane-wave PAW DFT code. That relaxed the cell's atoms again at its volume, to 0.003 eV/Å, and found its force constants by perturbation theory, at 500 eV and Γ. They were interpolated to 4×4×4 wavevectors, with the long-ranged forces of the Born charges. A mode's diffusivity sums its couplings to the others by the heat flux, and we gave that sum's delta function a Gaussian's standard deviation of 1 meV, which is four spacings of the lower half of the modes. The modes have Bose–Einstein statistics, and the structure is frozen at every temperature. Anharmonicity, the long free paths of sound waves, any electrons' heat and a film's interfaces are left out.", "known_error": "It usually reads low, and it failed its check on films. For about 55 bulk oxide glasses at room temperature, it gave a median 0.8 of the measured value, and 0.65 to 1.1 for eight in ten. About a quarter of those were measured as diffusivities, which we multiplied by our own heat capacities. For 19 oxide and nitride films the median was 0.8 too, but that range was 0.5 to 1.6, and it predicted the changes between one laboratory's films no better than assuming none. In–Zn and In–Ga–Zn oxides read 0.45 to 0.75, and no oxide of Hf or Zr could be checked. Other temperatures are nearly unchecked, and the cold values can be much lower still, as Si₃N₄'s was at 100 K.", "at_300_k_w_per_m_k": 0.823, "along_x_y_and_z_at_300_k_w_per_m_k": [0.833, 0.837, 0.799], "by_temperature_w_per_m_k": {"100 K": 0.454, "150 K": 0.604, "200 K": 0.706, "250 K": 0.775, "300 K": 0.823, "400 K": 0.88, "500 K": 0.911, "600 K": 0.93}}, "dielectric_response": {"method": "Perturbation theory in r²SCAN+rVV10 by our DFT code, on a shifted 2×2×2 mesh, with the ions' part from the harmonic modes at Γ. One soft mode can dominate that part in a cell.", "known_error": "These weren't themselves checked against measurements. In 356 oxide cells both constants were a median 2% above those of a method in VASP, whose static constant erred by about 25% against measured oxides. That one was 1.6 to 1.8 times too high for five of nine films with much La or Zr, and only 0.4 to 0.6 of the four highest measured constants, those of Nb₂O₅, SrTa₂O₆, LaLuO₃ and a bismuth borate.", "electronic_dielectric_constant": 4.36, "static_dielectric_constant": 14.6, "mean_born_charges_e": {"In": 3.29, "O": -2.11, "Sn": 4.03, "Zn": 2.22}}, "run_times": ["r²SCAN+rVV10 relaxation, perturbation theory with a field and Allen–Feldman sums in our DFT code (99 atoms): 604 s on 16 vCPUs (AMD EPYC)."]}